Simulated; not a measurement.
{"property": "how strain changes a hop's barrier", "host": "hexagonal La2O3", "formula": "La2O3", "defect": "an interstitial P", "symbol": "P_i", "method": "Plane-wave PAW DFT, in a supercell of 120 sites with one k-point away from Γ, Gaussian smearing of 0.01 eV and no symmetry, at 0 K and without vibrations, dispersion or spin–orbit coupling. The starts are the lowest form and the highest saddle of the lowest path for long-range travel that a search with elastic bands had found in r²SCAN, without strain and with an older build. r²SCAN relaxed the atoms to 0.005 eV/Å without strain, and to 0.01 at each strain of the series. The saddle, to twice those forces, came from a minimum-mode search that tested its curvature and order once but not its ends, and was mostly followed by relaxations across that mode and our own Newton steps along it. HSE06 and PBEsol each moved the atoms again, without strain. Each method has its own lattice and elastic constants, and its cutoff's middle is 570 eV in r²SCAN, 510 eV in HSE06 and 510 eV in PBEsol. Each relaxed cell was searched for lower electronic states. A strained one starts from the unstrained structure and magnetic order, so another form may come lower under strain. Dipoles come from the stress less the perfect supercell's, averaged over the defect's own symmetry. Charged formation energies have Kumagai and Oba's correction, with r²SCAN's static permittivity and its slope in the strain. Their dipoles take the band edge's own slope, in place of the program's estimated offset. A barrier is a plain difference of energies.", "known_error": "This kind missed its check against measurements. The main methods missed five measured migration volumes, all small, by 93% of their mean size on average. Only one was in a host with a gap, germanium, where r²SCAN has the right sign but over twice the size. No saddle's anisotropy was checked. A migration volume can depend on the supercell's size, mostly in oxides and Ge. In r²SCAN a larger supercell changed 13 of 77 migration volumes by over 10% and 0.5 Å³, with a median of 19% among those. Ten of them were among the 32 in oxides, and two among the five in Ge.", "definitions": "Strain and stress are positive in tension. The conventional cell's a lies along x and its b in the plane of x and y, and tensors are listed as xx, yy, zz, yz, xz and xy. The elastic dipole is minus the formation energy's slope in the strain, with the atoms' chemical potentials fixed. The relaxation volume is that energy's slope in the pressure, where 1 Å³ is 6.24 meV/GPa. It's the crystal's change of volume at a fixed number of sites. An atom's listed neighbours are only its nearest, and may leave out bonds that are over about a tenth longer. A charged defect's values depend on where its electrons go, and have the Fermi level tied to the valence band's top unless they name the conduction band. Where a strain splits either edge, dipoles and slopes take its mean. In this host two valleys of the valence band's top are nearly level, so its slope is a blend of theirs. The barrier is the saddle's energy over the lowest form's, which needn't lie beside it, and leaves out the defect's formation. The migration dipole is the saddle's less the mean over the lowest form's orientations, and a positive migration volume means that pressure raises the barrier. Under biaxial strain the crystal is a film on the named plane with a free face, and under uniaxial stress a bar along the named direction with free sides, both by linear elasticity. Slopes are for the printed orientation under each equivalent plane or direction. The series takes at each sign the one that lowers the energy most, as if the defect could turn, and does so for the form and the saddle separately, so it gives the easiest copy of this hop, which needn't be enough for long-range travel. The barrier's slopes hold only while a strain splits the lowest form's orientations by less than kT.", "notes": ["In its lowest form the added P has taken a site of O, and the atom between the sites is the O that it ousted.", "This charge needn't be the stable one at a given Fermi level.", "The series changes the barrier by more than the margin at which the search met another saddle on this path, another form and another path's top. No such rival was strained, so at the larger strains this needn't be the barrier to travel.", "Without strain, one such path runs only within one plane, or any equivalent one, and the search found none as low that spreads further."], "host_crystal": {"space_group": "P-3m1", "a_b_c_Å": {"r²SCAN": [3.935, 3.935, 6.127], "HSE06": [3.919, 3.919, 6.139], "PBEsol": [3.906, 3.906, 6.041]}, "volume_per_atom_Å3": {"r²SCAN": 16.43, "HSE06": 16.33, "PBEsol": 15.97}, "bulk_modulus_GPa": {"r²SCAN": 116, "HSE06": 117, "PBEsol": 117}, "elastic_constants_in_r²SCAN_GPa": {"C11": 212, "C12": 127, "C13": 85, "C14": 31, "C24": -31, "C33": 134, "C44": 64, "C56": 31, "C66": 43}, "band_gap_eV": {"r²SCAN": 4.23, "HSE06": 5.28, "PBEsol": 3.77}, "gap_under_pressure_meV_per_GPa": {"r²SCAN": 1.8, "HSE06": 5.2, "PBEsol": 2.1}}, "lowest_form": {"charge": -1, "net_spin_μB": 0, "structure_in_r²SCAN": {"point_group_within_0.1_Å": "3m", "in_words": "One P has 1 O at 1.67 Å and 6 La at 2.83 to 2.94 Å, and lies on a site of O, which in the perfect crystal has 6 neighbours at a mean 2.73 Å. One O lies between the sites, with 1 P at 1.67 Å and 3 La at 2.37 Å.", "nearest_atoms_Å": ["O 0.00 0.00 -0.83", "P 0.00 0.00 0.83", "La 2.05 1.18 -0.72", "La 0.00 -2.37 -0.73", "La -2.05 1.18 -0.72", "La 2.07 -1.19 2.52", "La -2.07 -1.19 2.52", "La 0.00 2.40 2.52"]}, "Bader_charges_and_volumes_in_r²SCAN": "P -0.39 e and 20.9 Å³; O -1.42 e and 10.9 Å³; the perfect host's La +2.09 e and 18.8 Å³; the perfect host's O -1.39 e and 14.8 Å³", "elastic_dipole_eV": {"r²SCAN": [26.0, 26.0, 18.2, 0.0, 0.0, 0.0], "HSE06": [25.7, 25.7, 19.1, 0.0, 0.0, 0.0], "PBEsol": [24.2, 24.2, 18.4, 0.0, 0.0, 0.0]}, "relaxation_volume_Å3": {"r²SCAN": 29.0, "HSE06": 29.6, "PBEsol": 28.0}, "relaxation_volume_with_the_Fermi_level_at_the_conduction_band_Å3": {"r²SCAN": 28.7, "HSE06": 28.8, "PBEsol": 27.6}}, "saddle": {"charge": -1, "net_spin_μB": 0, "structure_in_r²SCAN": {"point_group_within_0.1_Å": "2/m", "in_words": "One P lies between the sites, with 2 O at 2.10 Å and 2 La at 2.63 Å. One O has 1 P at 2.10 Å, 3 La at 2.35 to 2.47 Å and 1 La at 2.63 Å, and lies 0.97 Å from a site of O, which in the perfect crystal has 4 neighbours at a mean 2.39 Å. The host's other largest moves are O by 0.97 Å, La by 0.71 Å, La by 0.71 Å and O by 0.40 Å.", "nearest_atoms_Å": ["O -0.43 0.25 0.93", "P 0.43 -0.25 -0.93", "O 1.28 -0.76 -2.78", "La -0.52 2.56 0.49", "La -2.48 -0.82 0.50", "La 1.70 -0.97 1.26", "La -0.84 0.46 -3.11", "La -0.58 0.34 3.55", "O 1.74 1.63 2.28"]}, "Bader_charges_and_volumes_in_r²SCAN": "P -0.50 e and 23.3 Å³; O -1.32 e and 11.8 Å³", "elastic_dipole_eV": {"r²SCAN": [22.0, 20.7, 21.3, -5.4, 9.3, -1.1], "HSE06": [21.9, 21.1, 22.2, -5.4, 9.3, -0.7], "PBEsol": [20.0, 18.7, 22.0, -5.4, 9.3, -1.1]}, "relaxation_volume_Å3": {"r²SCAN": 29.5, "HSE06": 30.1, "PBEsol": 28.9}, "relaxation_volume_with_the_Fermi_level_at_the_conduction_band_Å3": {"r²SCAN": 29.2, "HSE06": 29.2, "PBEsol": 28.5}}, "hop": {"largest_moves_between_its_ends": "P by (0.8, -0.5, -1.0) Å", "barrier_eV": {"r²SCAN": 1.13, "HSE06": 1.19, "PBEsol": 0.98}, "migration_dipole_eV": {"r²SCAN": [-4.0, -5.3, 3.2, -5.4, 9.3, -1.1], "HSE06": [-3.8, -4.6, 3.2, -5.4, 9.3, -0.7], "PBEsol": [-4.2, -5.5, 3.6, -5.4, 9.3, -1.1]}, "migration_volume_Å3": {"r²SCAN": 0.5, "HSE06": 0.4, "PBEsol": 0.9}, "slopes_of_the_barrier": {"meV_per_%_of_biaxial_strain": {"(0 0 1)": {"r²SCAN": 134, "HSE06": 122, "PBEsol": 143}}, "meV_per_%_of_strain_under_uniaxial_stress": {"[1 0 0], [0 1 0]": {"r²SCAN": -28, "HSE06": -36, "PBEsol": -22}, "[1 1 0]": {"r²SCAN": 132, "HSE06": 134, "PBEsol": 128}}}, "classical_rates_with_an_assumed_prefactor_of_1e13_per_s": {"at_400_°C": {"log10_of_hops_per_s": {"r²SCAN": 4.5, "HSE06": 4.1, "PBEsol": 5.6}, "factor_at_1_GPa_of_pressure": {"r²SCAN": 0.95, "HSE06": 0.95, "PBEsol": 0.91}, "range_of_the_methods_in_decades": 1.5}}}, "agreement_of_the_methods": "Each of the defect's volumes and slopes has 3 methods. Of the 8 that aren't close to zero, they agree on every sign, and their range is a median 5% of the largest size.", "series_in_r²SCAN": {"hydrostatic_pressure": {"volume_change_%": [-1.5, 0.0, 1.5], "pressure_GPa": [1.79, 0.0, -1.68], "lowest_form": {"mean_distance_from_P_to_its_1_nearest_O_Å": [1.664, 1.667, 1.669]}, "saddle": {"mean_distance_from_P_to_its_2_nearest_O_Å": [2.083, 2.102, 2.121]}, "barrier_eV": [1.136, 1.13, 1.126]}, "biaxial_strain_on_(0 0 1)": {"strain_%": [-2.0, -1.0, 0.0, 1.0, 2.0], "stress_GPa": [-5.02, -2.41, 0.0, 2.2, 4.2], "volume_change_per_unit_strain": 0.73, "lowest_form": {"mean_distance_from_P_to_its_1_nearest_O_Å": [1.659, 1.663, 1.667, 1.67, 1.674]}, "saddle": {"mean_distance_from_P_to_its_2_nearest_O_Å": [2.109, 2.106, 2.102, 2.098, 2.093]}, "barrier_eV": [0.863, 0.996, 1.13, 1.262, 1.386]}, "uniaxial_stress_along_[1 0 0]_unless_another_is_named": {"strain_%": [-1.0, 0.0, 1.0], "stress_GPa": [-0.89, 0.0, 0.87], "volume_change_per_unit_strain": 0.14, "lowest_form": {"mean_distance_from_P_to_its_1_nearest_O_Å": [1.666, 1.667, 1.667]}, "saddle": {"direction": ["[1 1 0]", null, "[1 0 0]"], "mean_distance_from_P_to_its_2_nearest_O_Å": [2.107, 2.102, 2.105]}, "barrier_eV": [0.981, 1.13, 1.085]}}, "run_times": ["r²SCAN relaxation and search for lower states of the perfect supercell, in the DFT code (120 atoms): 177 s on 8 vCPUs (AMD EPYC).", "r²SCAN relaxation and search for lower states, in the DFT code (121 atoms): 208 s on 8 vCPUs (AMD EPYC).", "r²SCAN relaxations and searches for lower states under strain of the perfect supercell, in the DFT code, 4 runs (120 atoms): 315 to 698 s each on 8 vCPUs (AMD EPYC).", "r²SCAN relaxations and searches for lower states under strain, in the DFT code (121 atoms): 1,487 s on 8 vCPUs (AMD EPYC).", "r²SCAN saddle search and search for lower states, in the DFT code (121 atoms): 1,143 s on 8 vCPUs (AMD EPYC).", "r²SCAN saddle searches and searches for lower states under strain, in the DFT code (121 atoms): 1,498 s on 8 vCPUs (AMD EPYC).", "HSE06 relaxation and search for lower states of the perfect supercell, in the DFT code (120 atoms): 48 s on one H200.", "HSE06 relaxation and search for lower states, in the DFT code (121 atoms): 31 s on one H200.", "HSE06 saddle search and search for lower states, in the DFT code (121 atoms): 38 s on one H100.", "PBEsol relaxation and search for lower states of the perfect supercell, in the DFT code (120 atoms): 154 s on 8 vCPUs (AMD EPYC).", "PBEsol relaxation and search for lower states, in the DFT code (121 atoms): 180 s on 8 vCPUs (AMD EPYC).", "PBEsol saddle search and search for lower states, in the DFT code (121 atoms): 176 s on 8 vCPUs (AMD EPYC)."]}